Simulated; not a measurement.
{"formula": "YAg2SbS4", "space_group": "P2/m", "property": "orbital make-up of the electronic states", "method": {"name": "r²SCAN, with Löwdin's projections of the states", "program": "our DFT code", "known_error": "In our tests on 61 crystals, our DFT code and VASP agreed within 0.05 eV on a centre and 1 point on a share nine times in ten, but another choice of orbitals often changes a share by 10 to 60% of itself, and typically moves a centre by 0.1 eV, or by 0.3 for an early metal's d and 0.7 for a metal's p."}, "notes": ["Our DFT code projects the states on free atoms' orbitals, made orthogonal by Löwdin's method, and our own script averages over energy, so counts and shares are approximate.", "A shell's centre is the mean energy of the middle 80% of its filled states, over all its element's atoms, and its marks are the means around their 10% and 90% points. Its count includes its share of the bonds, so a formally empty shell has one too.", "Energies are from the valence-band top, and states are counted down to −12 eV, or −17 for Y 4d, Sb 5s, Sb 5p and S 3p. A shell may have gaps between its marks, so its centre is a mean and needn't be a level. Weight in a distant band can pull a mark far out, and the centre too.", "The shares of the highest filled and the lowest empty state are means over any states that are degenerate with them. Those within 0.3 eV can differ, since a flatter band nearby can outweigh that state.", "The rest of the states lies in shells that aren't named, such as most elements' outer s, or in no orbital, as between the atoms. At the lowest empty state it is so large that the named shells are a poor description. Most metals' empty p shells aren't projected on, so their neighbours' counts and shares take in part of that weight.", "The d shell of Y is wide enough to take in part of the neighbours' states, so its weight in the filled states can be too high.", "These states are calculated without spin–orbit coupling, which would split Sb 5p.", "The remaining notes are on the crystal's structure and ground state.", "r²SCAN puts Cu's and Ag's filled d levels too high, so such a compound's gap is typically 0.6 to 1.1 eV too narrow, and can close."], "structure": {"cell": {"a": 6.645, "b": 3.972, "c": 6.937, "beta": 110.98}, "sites": [["Ag", "1a", 0, 0, 0], ["Ag", "1f", 0, 0.5, 0.5], ["Y", "1e", 0.5, 0.5, 0], ["Sb", "1g", 0.5, 0, 0.5], ["S", "2m", 0.259, 0, 0.7496], ["S", "2n", 0.2531, 0.5, 0.2466]], "relaxed_in": "r²SCAN", "starting_structure": "a calculated one from the Alexandria database"}, "values": {"filled_shells": {"Ag 4d": {"electrons_per_atom": 9.9, "centre_eV": -3.7, "lower_mark_eV": -4.8, "upper_mark_eV": -2.1}, "Y 4d": {"electrons_per_atom": 1.8, "centre_eV": null, "lower_mark_eV": null, "upper_mark_eV": -1.5}, "Sb 5s": {"electrons_per_atom": 1.9, "centre_eV": -8.63, "lower_mark_eV": -13.6, "upper_mark_eV": -1.4}, "Sb 5p": {"electrons_per_atom": 2.3, "centre_eV": null, "lower_mark_eV": null, "upper_mark_eV": -2.2}, "S 3p": {"electrons_per_atom": 4.8, "centre_eV": -3.51, "lower_mark_eV": -5.6, "upper_mark_eV": -1.3}}, "shares_within_0.3_eV_of_the_valence_band_top_percent": {"S 3p": 61, "Sb 5s": 15, "Ag 4d": 14, "Y 4d": 6, "Sb 5p": 2, "the rest": 3}, "shares_within_0.3_eV_of_the_conduction_band_bottom_percent": {"Sb 5p": 55, "S 3p": 8, "Y 4d": 1, "Ag 4d": 1, "the rest": 36}, "shares_of_the_highest_filled_state_percent": {"S 3p": 68, "Sb 5s": 15, "Ag 4d": 13, "the rest": 3}, "shares_of_the_lowest_empty_state_percent": {"Sb 5p": 57, "S 3p": 2, "Y 4d": 1, "Ag 4d": 1, "the rest": 40}}, "ground_state": {"method": "r²SCAN", "program": "our DFT code", "energy_above_hull_meV_per_atom": 53, "magnetic_order": "none"}, "notes_on_the_results": {"notes": ["Part of Y 4d lies far down, among the s bands, which pull its lower mark down to −13.3 eV, and can pull its centre too, which comes out at −4.74 eV, so neither is given as a value.", "Part of Sb 5p lies far down, among the s bands, which pull its lower mark down to −13.0 eV, and can pull its centre too, which comes out at −5.51 eV, so neither is given as a value."]}, "run_times": {"this_property": ["Our DFT code, r²SCAN single point with density of states (8 atoms, 200 k-points, 1,134-point k-mesh for the density of states): 20 s on 16 vCPUs (AMD EPYC)."]}}